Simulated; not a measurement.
{"formula": "Cr3N2", "space_group": "C2/m", "property": "magnetic moments under pressure", "method": {"name": "r²SCAN, from cells of slightly less and more volume with the shape and atoms relaxed, at 0 K", "program": "dft", "known_error": "In our tests of r²SCAN on three strongly magnetic metals, the net moment's fall with pressure was within 12% of the measured one in two of them, but three times too small in YFe₂, and in 29 crystals whose d ln m/d ln V was 1 or more, another meta-GGA found no magnetic order in half, and typically differed by a factor of two in the rest."}, "notes": ["r²SCAN can give V, Cr or Mn moments that are too large, or that the real metal lacks, and may then make it far too soft. In one test, on ten metals in which a third or more of the atoms were of those elements and had at least 1 μB, three bulk moduli were 24 to 43% below the measured ones, and the rest within 18%.", "The remaining notes are on the crystal's structure and ground state.", "r²SCAN can give a metal moments that are too large, or that the real one lacks, and can choose the wrong order.", "r²SCAN puts the magnetic metals Cr, Fe and Co too low in energy beside many of their compounds, so this crystal's energy above the hull may be too high."], "caution": "Some of these results are doubtful; see the notes after them.", "structure": {"cell": {"a": 13.647, "b": 2.843, "c": 7.723, "beta": 104.27}, "sites": [["Cr", "2a", 0, 0, 0], ["Cr", "4i", 0.0444, 0, 0.6663], ["Cr", "4i", 0.3046, 0, 0.3922], ["Cr", "4i", 0.3295, 0, 0.065], ["Cr", "4i", 0.367, 0, 0.7256], ["N", "4i", 0.1104, 0, 0.4662], ["N", "4i", 0.1991, 0, 0.1481], ["N", "4i", 0.4793, 0, 0.1705]], "relaxed_in": "r²SCAN", "starting_structure": "a calculated one from the Alexandria database"}, "values": {"log_moment_slope_with_log_volume": 2.88, "hydrostatic_bulk_modulus_GPa": 122}, "ground_state": {"method": "r²SCAN", "program": "dft", "energy_above_hull_meV_per_atom": 265, "magnetic_order": "antiferromagnetic"}, "notes_on_the_results": {"notes": ["With 0.5% less and more volume (steps of 0.005 in ln V), and the shape and atoms relaxed, in the same magnetic order, the pressure changes by +0.607 and −0.612 GPa, which is a bulk modulus of 122 GPa. Each 1% of volume changes a by 0.18%, b by 0.56% and c by 0.27%, and the angles too.", "The integral of the spin density's size, which is 1.51 μB per atom, changes by −1.47% when squeezed and by +1.41% when stretched, so d ln m/d ln V is 2.88.", "The usual steps of 2%, with a looser tolerance on the forces, were set aside, since their modulus differed from the one that their energies imply. The cause may be numerical, but these results may also hold only for small changes of volume.", "Its elastic constants didn't settle whether the structure is mechanically stable, and these results are for it with its symmetry kept.", "The three cells that give the values were all relaxed in the DFT code. The run times, inputs and messages also cover those of the larger steps.", "The remaining notes are on the crystal's structure and ground state.", "Another structure of this formula, one from the Materials Project in space group I4/mmm, lies 182 meV per atom below the crystal."]}, "run_times": {"this_property": ["r²SCAN relaxation in a fixed cell, 9 runs (30 atoms, 324 k-points, spin-polarised): from 84 s (4 steps) to 2.5 min (5 steps) on 16 vCPUs (AMD EPYC), summing to 16 min.", "r²SCAN relaxation in a fixed cell, 5 runs (30 atoms, 324 k-points, spin-polarised): from 74 s (2 steps) to 2.7 min (4 steps) on 16 vCPUs (Intel Xeon), summing to 8.9 min.", "Together these used 6.6 vCPU-hours."]}}